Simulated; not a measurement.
{"title": "Diffusion of Ge through Ti₃SiC₂, by Si vacancies", "series": ["Ge in conducting carbides, on a non-metal's site", "Guests in Ti₃SiC₂, on the Si site"], "method": "Plane-wave PAW DFT in our DFT code, in a neutral periodic cell of the ideal crystal, of fixed size, at 0 K, with no zero-point energy or spin–orbit coupling. The learned potential PET-OMat-S 1.0 proposed starting structures, and gives none of the values. r²SCAN relaxed them with quicker settings: a 2×2×2 k-mesh, a smearing of 0.2 eV, coarser grids, larger cores for a host's late metals, and plane waves that fade out around 390 eV. r²SCAN's energies are single points at those structures, on a 6×6×4 mesh (interpolated from a coarser one) with that cutoff at 390 eV and a search for lower electronic and magnetic states, and are extrapolated from a smearing of 0.1 eV to none. PBEsol, RPBE and optB86b-vdW gave single points on the coarse mesh, with spin only where r²SCAN has moments and with those structures stretched to each one's own lattice, and take r²SCAN's correction for the mesh.", "search": "The potential found 4 forms and tried 35 paths between them. r²SCAN then made 4 relaxations, screened the saddles that could matter by single points, and made 3 climbing-image elastic bands, from bent starts. No saddle's vibrations were calculated. The search allows one vacancy, within 6.1 Å of the guest, and at most one host atom on a wrong site, so it leaves out clusters of vacancies. This is diffusion through the perfect lattice, while in a real film grain boundaries are often much faster.", "definitions": "The migration barrier is the highest saddle of the lowest path found on which the guest can travel without end, over the defect's lowest form. The pair has to travel as a whole, so the vacancy must also get round the guest, or leave it and come back. A binding energy is positive where the two attract. The activation energies are the highest saddle over the lone guest on its site, with and without the cost of making the vacancy, and hold at low temperature while few guests are paired. But where a vacancy costs less than the binding energy, most guests on these sites are paired in equilibrium, so the one with equilibrium vacancies counts from the pair, and equals the migration barrier. Clusters aren't allowed for. A guest that prefers another sort of site has to pay that difference too. A removed host atom joins its own pure element (hexagonal close-packed Ti; diamond-cubic Si; diamond), so energies for different sites aren't for one equilibrium. A relaxation volume is by how much the defect would swell the crystal at a fixed shape (which the bulk modulus also assumes), and directions are on the conventional cell's three axes.", "known_errors": "Against measurements, the main method's activation energies with equilibrium vacancies, taken at a pure element's chemical potential or midway between the two and not at these records' narrower limits, were 51% off on average (2.25 eV, and at worst 101% too high, for Mo in MoSi₂) for 10 cases in TiC, ZrC, NbC, NiAl, MoSi₂, TiSi₂, CoSi₂ and TiN, and 9 were too high. That misses our mark for the values. The other functionals erred alike. The cell's size and the search's limits explain a part. The rest, which wasn't tested, is probably that real samples are off stoichiometry, and diffuse by clusters of defects or along boundaries. So diffusion in a real film may be many decades faster. The barrier wasn't checked apart from the other terms. In tests, a final mesh 1.6 times as dense moved 9 barriers by 0.01 eV on average (0.4% of their size, and 0.03 eV at most), and 21 vacancies' formation energies by 0.03 eV on average (1.4% of their size, and 0.13 eV at most). Cells of twice the size moved 14 barriers by 0.09 eV on average (3.0% of their size, and 0.39 eV at most), and 12 vacancies' formation energies by 0.07 eV on average (2.3% of their size, and 0.29 eV at most). VASP in our DFT code's place moved 7 barriers by 0.01 eV on average (0.3% of their size, and 0.02 eV at most), and 4 vacancies' formation energies by 0.01 eV on average (0.3% of their size, and 0.02 eV at most). The search can miss a lower path or form. Of 53 routes that a test searched again, twice as hard and with other potentials, 4 ended with a saddle or a resting form over 0.1 eV lower, and 2 with one that much higher, by up to 23% of the barrier. Binding energies are less sure in proportion. The denser mesh moved 7 of them by 0.03 eV on average (9% of their size, and 0.06 eV at most), and the larger cells moved 10 by 0.04 eV (10%, and 0.14 eV at most).", "host": {"name": "Ti₃SiC₂", "structure": "layered MAX phase", "space_group": "P6_3/mmc (194)", "r²SCAN lattice constants, Å": [3.067, 3.067, 17.681], "r²SCAN bulk modulus, GPa": 193, "supercell": "192 sites, at least 12.27 Å from their images", "formation energy, eV per atom": {"r²SCAN": -0.97, "PBEsol": -0.93, "RPBE": -0.86, "optB86b-vdW": -0.93}, "r²SCAN mean Bader charges, e": {"Ti": 1.62, "Si": -1.04, "C": -1.92}}, "values": {"migration barrier, eV": {"r²SCAN": 0.67, "PBEsol": 0.77, "RPBE": 0.69, "optB86b-vdW": 0.74}, "vacancy's formation energy, eV": {"against pure Si": {"r²SCAN": 2.04, "PBEsol": 2.48, "RPBE": 1.96, "optB86b-vdW": 2.3}}, "activation energy with equilibrium vacancies, eV": {"against pure Si": {"r²SCAN": 2.7, "PBEsol": 3.24, "RPBE": 2.64, "optB86b-vdW": 3.03}}, "binding energy of the lowest pair, eV": {"r²SCAN": 0.01, "PBEsol": 0.01, "RPBE": 0.01, "optB86b-vdW": 0.01}, "activation energy at a fixed concentration of vacancies, eV": {"r²SCAN": 0.66, "PBEsol": 0.76, "RPBE": 0.68, "optB86b-vdW": 0.73}, "r²SCAN binding energy of a pair 5.31 Å apart, eV": 0.01, "the path's highest hop that moves the guest": {"in which": "the guest moves 2.89 Å", "its top over the lowest pair, eV": {"r²SCAN": 0.67, "PBEsol": 0.77, "RPBE": 0.69, "optB86b-vdW": 0.74}}, "directions": "That barrier is for travel within the (0 0 1) plane or any equivalent. No way in all three dimensions was established. A vacancy that goes further than 6.1 Å from the guest wasn't tried, and might open more directions at that barrier.", "agreement": "r²SCAN, PBEsol, RPBE and optB86b-vdW put the migration barrier from 0.67 to 0.77 eV, a spread of 15% of r²SCAN's value."}, "rates": {"about": "Each is log₁₀ of a rate in s⁻¹, as ν exp(−E/kT) with that functional's energy. ν is 2.3 THz, the frequency in a sine-shaped well of the limiting hop's r²SCAN height, length and mass. That leaves out the entropy and the number of equivalent hops, which can add two or more decades, and an error of 0.1 eV is 0.75 decades at 400 °C.", "one pair's passages over the highest saddle": {"100 °C": {"r²SCAN": 3.3, "PBEsol": 2.0, "RPBE": 3.0, "optB86b-vdW": 2.3}, "400 °C": {"r²SCAN": 7.3, "PBEsol": 6.6, "RPBE": 7.2, "optB86b-vdW": 6.8}, "800 °C": {"r²SCAN": 9.2, "PBEsol": 8.8, "RPBE": 9.1, "optB86b-vdW": 8.9}}}, "the lowest form, in r²SCAN": {"form": "The guest is on a site of Si, 0.03 Å from its centre. Empty site: Si (5.3 Å from the guest).", "guest's nearest atoms' distances, Å": {"Ti": [2.68, 2.68, 2.71, 2.71, 2.71, 2.71], "Si": [3.09, 3.09, 3.13, 3.14, 3.18, 3.18]}, "guest's Bader charge, e": -1.03, "guest's Bader volume, Å³": 21.5, "guest's moment, μB": 0.0, "relaxation volume, Å³": 1.6, "atoms around the guest (x y z from it, Å)": "Ti 0.00 -1.76 -2.01; Ti 0.00 -1.76 2.01; Ti -1.54 0.92 -2.03; Ti -1.54 0.92 2.03; Ti 1.55 0.92 -2.03; Ti 1.55 0.92 2.03; Si 3.09 0.05 0.00; Si -3.09 0.06 0.00; Si -1.57 2.71 0.00; Si 1.58 2.71 0.00; Si 1.59 -2.75 0.00; Si -1.60 -2.75 0.00"}, "the highest saddle, in r²SCAN": {"on a hop in which": "the guest moves 2.89 Å", "guest's nearest atoms' distances, Å": {"Si": [2.45, 3.09], "Ti": [2.51, 2.51, 2.86, 2.86, 2.86, 2.87]}, "guest's Bader charge, e": -1.2, "guest's Bader volume, Å³": 25.7, "guest's moment, μB": 0.01, "relaxation volume, Å³": 3.6, "atoms around the guest (x y z from it, Å)": "Si 2.13 1.22 0.00; Ti -1.15 -0.67 2.12; Ti -1.15 -0.67 -2.13; Ti 0.44 1.98 2.02; Ti 0.44 1.98 -2.02; Ti 1.94 -0.62 2.02; Ti 1.94 -0.62 -2.02; Si -2.68 -1.55 0.00; C 0.41 0.23 3.18; C 0.41 0.23 -3.18"}, "path": {"about": "Energies here are r²SCAN's with the quicker settings, over form A, which is the lowest with the final ones. These hops can be repeated without end, and each round advances the guest by 2.66 Å along [1 -1 0] on average.", "forms": {"A": {"energy, eV": 0.0, "form": "The guest is on a site of Si, 0.03 Å from its centre. Empty site: Si (5.3 Å from the guest)."}, "B": {"energy, eV": 0.01, "form": "The guest is on a site of Si, 0.11 Å from its centre. Empty site: Si (3.0 Å from the guest)."}, "C": {"energy, eV": 0.02, "form": "The guest is on a site of Si, 0.02 Å from its centre. Empty site: Si (5.3 Å from the guest)."}}, "hops": [{"from": "A", "to": "B", "in which": "an atom of Si moves 2.93 Å", "top, eV": 0.63}, {"from": "B", "to": "C", "in which": "an atom of Si moves 2.94 Å", "top, eV": 0.63}, {"from": "C", "to": "B", "in which": "an atom of Si moves 2.94 Å", "top, eV": 0.63}, {"from": "B", "to": "B", "in which": "the guest moves 2.89 Å", "top, eV": 0.67}, {"from": "B", "to": "A", "in which": "an atom of Si moves 2.93 Å", "top, eV": 0.63}]}, "run_times": ["r²SCAN relaxation of the perfect supercell, in our DFT code (192 atoms): 189 s on 16 vCPUs (AMD EPYC).", "r²SCAN single points at the full cutoff, on the fine mesh with a search for lower electronic states, and on the coarse mesh, in our DFT code, 2 runs (191 to 192 atoms): 1,131 to 1,144 s each on 32 vCPUs (AMD EPYC, Intel Xeon).", "single points in PBEsol, RPBE, optB86b-vdW, in our DFT code, 2 runs (191 to 192 atoms): 349 to 435 s each on 8 vCPUs (AMD EPYC, Intel Xeon).", "relaxations of a reference crystal or molecule in each functional, in our DFT code, 10 runs (2 to 12 atoms): 4 to 38 s each on 8 vCPUs (AMD EPYC).", "a search for forms and paths with the learned potential PET-OMat-S 1.0, which only proposes structures (191 atoms): 1,844 s on 8 vCPUs (AMD EPYC).", "a stretch of the search for the lowest path, which is many r²SCAN relaxations and elastic bands, in our DFT code (191 atoms): 91 s on one H100.", "r²SCAN single points at the full cutoff, on the fine mesh with a search for lower electronic states, and on the coarse mesh, in our DFT code, 6 runs (191 to 192 atoms): 63 to 98 s each on one H100.", "single points in PBEsol, RPBE, optB86b-vdW, in our DFT code, 2 runs (191 to 192 atoms): 17 to 109 s each on one H100.", "a search for single sites' forms with the learned potential PET-OMat-S 1.0, which only proposes structures, 2 runs (191 to 192 atoms): 77 to 1,335 s each on 4 vCPUs (AMD EPYC).", "r²SCAN relaxations of one site, in our DFT code, 2 runs (191 to 192 atoms): 210 to 216 s each on 8 vCPUs (AMD EPYC, AMD EPYC 9755)."]}